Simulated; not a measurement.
{"formula": "Sr4CoTiO8", "space_group": "Cmmm", "property": "electronic permittivity and Born charges", "method": {"name": "HSE06 perturbation theory, with the ions held, on the structure from r²SCAN+U (U = 2.3 eV on Co and 1.4 eV on Ti), in its magnetic order and averaged over that order's domains", "program": "dft", "known_error": "In our tests of HSE06 on 15 magnetic insulators, beside four in which it gave no value or didn't finish, the electronic permittivity was typically 6% from the measured one, and no crystal's mean error was much over 10%, except in two compounds of Eu, whose values were 20 and 51% too high."}, "notes": ["The indices and the reflectance, at normal incidence, hold well below the gap and above the vibrations, and the polarisability is by Clausius and Mossotti's relation. A single permittivity is a mean over directions, and the single index and the reflectance follow from the mean electronic permittivity. The principal indices are listed lowest first, and the birefringence is their spread.", "Tensors have x along a and y in the plane of a and b, and a Born tensor is that of the atom at its site's listed position, with a row for each direction of the field. An element's sites are numbered in the structure's order.", "The structure's stability wasn't tested in HSE06.", "The remaining notes are on the crystal's structure and ground state.", "In our tests on oxides, the gap in r²SCAN with a U missed measured ones by 0.5 eV on average, and was about as often too wide as too narrow.", "r²SCAN+U can choose the wrong magnetic order, or give one to a crystal that really has none."], "caution": "Some of these results are doubtful; see the notes after them.", "structure": {"cell": {"a": 5.403, "b": 12.521, "c": 5.396}, "sites": [["Sr", "4i", 0, 0.3554, 0], ["Sr", "4j", 0, 0.1436, 0.5], ["Co", "2a", 0, 0, 0], ["Ti", "2c", 0.5, 0, 0.5], ["O", "4i", 0, 0.1541, 0], ["O", "4j", 0, 0.3417, 0.5], ["O", "8o", 0.2459, 0, 0.2449]], "relaxed_in": "r²SCAN+U (U = 2.3 eV on Co and 1.4 eV on Ti)", "starting_structure": "a guess, made by putting other elements into another crystal's structure, and relaxing or resizing it with learned potentials"}, "values": {"electronic_permittivity": 4.89, "refractive_index": 2.21, "principal_refractive_indices": [2.17, 2.227, 2.234], "birefringence": 0.064, "reflectance_below_the_gap": 0.142, "electronic_polarisability_Å3_per_formula_unit": 24.6, "electronic_permittivity_tensor": [[4.96, 0, 0], [0, 4.71, 0], [0, 0, 4.99]], "born_charges_e": [{"site": "Sr1", "mean": 2.55, "tensor": [[2.51, 0, 0], [0, 2.79, 0], [0, 0, 2.35]]}, {"site": "Sr2", "mean": 2.45, "tensor": [[2.31, 0, 0], [0, 2.6, 0], [0, 0, 2.44]]}, {"site": "Co", "mean": 4.1, "tensor": [[4.36, 0, 0], [0, 3.23, 0], [0, 0, 4.7]]}, {"site": "Ti", "mean": 6.9, "tensor": [[7.78, 0, 0], [0, 5.05, 0], [0, 0, 7.87]]}, {"site": "O1", "mean": -2.28, "tensor": [[-1.62, 0, 0], [0, -3.44, 0], [0, 0, -1.78]]}, {"site": "O2", "mean": -2.67, "tensor": [[-2.15, 0, 0], [0, -3.71, 0], [0, 0, -2.16]]}, {"site": "O3", "mean": -2.77, "tensor": [[-3.56, 0, -1.88], [0, -1.19, 0], [-1.96, 0, -3.57]]}]}, "ground_state": {"method": "r²SCAN+U", "program": "dft", "energy_above_hull_meV_per_atom": 0, "magnetic_order": "antiferromagnetic"}, "notes_on_the_results": {"notes": ["Those differ slightly, which adds to the error of any difference between the runs, and can by itself fail a check.", "The field's first k-mesh was too coarse, so HSE06's response is from a finer one."]}, "run_times": {"this_property": ["HSE06 single point (28 atoms, 24 k-points, spin-polarised): 39 min on 16 vCPUs (Intel Xeon).", "HSE06 DFPT permittivity and Born charges with their ground state (28 atoms, 24 k-points, spin-polarised): 86 min on 32 vCPUs (Intel Xeon).", "PBEsol+U single point, 2 runs (28 atoms, 36 k-points, spin-polarised): 33 to 34 s each on 4 vCPUs (AMD EPYC).", "PBEsol+U single point (28 atoms, 120 k-points, spin-polarised): 17 s on 16 vCPUs (AMD EPYC).", "PBEsol+U search for the lowest filling of the orbitals (28 atoms, 12 k-points, spin-polarised, light settings): 3.7 min on 4 vCPUs (AMD EPYC).", "PBEsol+U single point with band energies, 2 runs (28 atoms, 120 k-points, spin-polarised): 14 s (bands at 10 k-points) and 34 s (bands at 62 k-points) on 16 vCPUs.", "HSE06 DFPT permittivity and Born charges with their ground state (28 atoms, 72 k-points, further k-points of its own for the field's response, spin-polarised): 1.9 h on 32 vCPUs (Intel Xeon).", "Together these used 117 vCPU-hours."]}}